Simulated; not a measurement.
{"formula": "In2Se3", "space_group": "Cc", "property": "point defect", "of": {"defect": "Sn on In's site", "site": ["In", "4a", 0.0281, 0.2558, 0.5036]}, "method": {"name": "r²SCAN+rVV10 supercell at one k-point, searched from several starting structures in PBEsol, corrected for its size, and set against HSE06's band edges", "program": "VASP 6.6.1, with our DFT code for the band edges and the permittivity, and pydefect 0.10.1 for the correction"}, "notes": ["Charges from +1 to −1 were calculated, in a supercell of 50 atoms whose images lie 11.6 Å apart. There, at one mean-value k-point, away from Γ, VASP relaxed twelve defect structures with PBEsol, and then, with r²SCAN+rVV10, the best at each charge that the defect held. A relaxation stops, often at its first step in the second functional, once it is predicted to gain under 4 meV more in the first or 8 meV in the second, and that gain is counted. One that runs out of steps may have up to 50 meV left. The size correction (after Kumagai and Oba) uses a static permittivity of 9.7 to 13.5 by axis. Of two sites it is on the one that is lowest at a charge of +1, by 0.06 eV in PBEsol. Its other charges were started only there, and on another site its levels may differ.", "Only the nearest neighbours are listed, so longer bonds may be left out."], "caution": "Some of these results are doubtful; see the notes after them.", "structure": {"cell": {"a": 7.093, "b": 12.275, "c": 7.077, "beta": 109.23}, "sites": [["In", "4a", 0, 0.0847, 0], ["In", "4a", 0.0281, 0.2558, 0.5036], ["Se", "4a", 0.1249, 0.4243, 0.3517], ["Se", "4a", 0.138, 0.2669, 0.8956], ["Se", "4a", 0.1781, 0.0801, 0.3912]], "relaxed_in": "r²SCAN+rVV10", "starting_structure": "a calculated one from the Alexandria database"}, "values": {"host_band_gap_eV": 1.48, "stable_charges": null, "transition_levels": [{"charges": "+1/0", "above_valence_band_eV": null, "below_conduction_band_eV": null}, {"charges": "0/-1", "above_valence_band_eV": null, "below_conduction_band_eV": null}], "formation_energy_with_fermi_level_at_valence_band_top_eV": {"+1": -0.37, "0": null, "-1": 2.25}, "formation_energy_with_fermi_level_in_mid_gap_eV": null, "growth_for_these_energies": {"favours_the_defect": "most", "chemical_potentials_from_elements_at_0_K_eV": {"Sn": -0.58, "In": -1.1}, "in_equilibrium_with": ["solid SnSe₂ from the Materials Project", "solid SnSe from the Materials Project"]}, "unpaired_electrons": {"+1": 0, "0": 1, "-1": 0}}, "ground_state": {"method": "r²SCAN+rVV10", "program": "our DFT code", "energy_above_hull_meV_per_atom": 9, "magnetic_order": "none"}, "repeats": [{"of": "the study of a defect", "report": ["Where the record gives no value, any figure that this repeat has for it isn't a value either.", "With r²SCAN+rVV10, our DFT code recomputed the charge states that are stable or nearly so, on VASP's structures, with its own PAW files and elemental energies. The conditions of growth, the permittivity and HSE06's shift of the band edges weren't recomputed. Our DFT code's orbitals weren't examined, so VASP's runs decide which states count, and which of them move with a band edge. VASP's values are in brackets. Counting from the valence-band top, it has (+1/0) at 1.18 eV (1.18 eV); (0/−1) at 1.45 eV (unsettled at 1.44 eV). The defect's formation energy in mid-gap is 0.37 eV (0.37 eV), and its emission peaks at 0.71 eV (0.71 eV). The band is 0.38 eV wide (0.37 eV) at 300 K, but that keeps the phonons' energy from VASP's forces. The light is that of the transition that was picked from VASP's levels, and its relaxation is 0.47 eV (0.47 eV).", "The light's figures are only for information in both codes.", "The repeat doesn't remove any doubt that the notes give."], "run_times": {"this_calculation": ["Our DFT code, r²SCAN+rVV10 single point, 5 runs (50 atoms, 1 k-point): from 42 s to 98 s (spin-polarised) on 4 vCPUs (Intel Xeon), summing to 4.9 min.", "pydefect, finite-size charge corrections, 3 runs: 2 s each on 4 vCPUs (Intel Xeon), summing to 6 s.", "Our DFT code, r²SCAN+rVV10 single point with band energies, 3 runs (10 atoms, 4×4×4 k-mesh): from 29 s (bands at 15 k-points) to 40 s (bands at 26 k-points) on 4 vCPUs (Intel Xeon), summing to 98 s.", "Together these used 26 vCPU-minutes."]}}], "notes_on_the_results": {"notes": ["Aligned by the mean electrostatic potential, HSE06's valence-band top lies 0.29 eV below r²SCAN+rVV10's, and its conduction-band bottom 0.19 eV above r²SCAN+rVV10's, whose gap is 1.00 eV with the supercell's settings. Unless it is said below, a deep level stays put while those edges move, so its depth changes by that edge's shift.", "The charges' crossing (+1/−1) lies 1.31 eV above the valence-band top.", "At a charge of +1, it has 4 Se at 2.50 to 2.60 Å, where In had 4 Se at 2.53 to 2.64 Å. At a charge of −1, it has 4 Se at 2.66 to 2.97 Å, where In had 4 Se at 2.53 to 2.64 Å, and lies 0.7 Å off the site. At a charge of 0 the defect has the localised electron. 26% of its orbital is on one Sn, with 56% in all on four Se nearby. The Sn's 4 bonds to Se, of 2.50 to 2.60 Å, lengthen by between 0.09 and 0.19 Å.", "The following capture's numbers are only for information, and aren't settled, since the energy of one of its two charges isn't. At a charge of 0 the defect can capture a hole from the valence-band top, which frees 1.18 eV. The atoms then move, by 4.9 amu^½ Å in mass-weighted distance, and give 0.47 eV to phonons, so the emission peaks at 0.71 eV. Of that relaxation, 0.07 eV is the correction for the cell's size, mostly for the ions' polarisation beyond it. The motion and its forces are only those within the cell. By the forces that set off that motion, the phonons' mean energy is 18 meV, and so the Huang–Rhys factor is 26. That makes the band 0.21 eV wide at half its height in the cold, and 0.37 eV at 300 K. The two states' parabolas cross 0.27 eV up, which is the classical barrier to capture without light. Any error in HSE06's gap passes into these energies.", "At a charge of 0 the electron is loosely trapped. In our tests such ones came out up to 1.1 eV deeper than in HSE06, so that charge's energy and levels aren't settled. That charge may be the lowest in mid-gap, so the energy there isn't settled.", "These numbers aren't settled, and are only for information. The charges that came out stable are +1, 0 and −1. With the Fermi level at the valence-band top, the formation energy came out at 0.81 eV at a charge of 0. A localised carrier's energy is from an orbital of the distorted cell without it, and moves with its band edge from r²SCAN to HSE06. Counted from the valence-band top, the runs put the level (+1/0) at 1.18 eV and the level (0/−1) at 1.44 eV. In mid-gap the formation energy came out at 0.37 eV.", "With the Fermi level less than 0.37 eV above the valence-band top its energy is below zero, so it would form until it had pushed the Fermi level back.", "The remaining notes are on the crystal's structure and ground state.", "The crystal lies 9 meV per atom above another structure of this formula, one built by analogy with a form of In₂S₃, in space group I4_1/amd.", "At its size, the gap in r²SCAN+rVV10 is typically 20 to 40% too narrow, by our tests, and can be under half the real one."], "on_the_method": {"known_error": "Twenty donors' levels were 0.15 eV from measured ones on average, but the seven deeper than 0.1 eV were 0.4 off and the worst 1.4; formation energies were 0.5 eV off for Schottky and Frenkel pairs, nearly all in halides, and a like calculation of neutral oxygen vacancies was 0.8 eV off."}}, "run_times": {"this_property": ["Our DFT code, r²SCAN single point, 2 runs (10 atoms): 14 s (36 k-points) and 36 s (135 k-points) on 4 vCPUs (AMD EPYC).", "Our DFT code, r²SCAN single point with band energies, 2 runs (10 atoms, 36 k-points): 15 s (bands at 5 k-points) and 38 s (bands at 64 k-points) on 4 vCPUs (AMD EPYC).", "Our DFT code, HSE06 single point (10 atoms, 4×4×4 k-mesh): 2.8 min on 16 vCPUs (AMD EPYC).", "Our DFT code, r²SCAN single point with band energies (10 atoms, 4×4×4 k-mesh, bands at 4 k-points): 24 s on 4 vCPUs (AMD EPYC).", "Our DFT code, r²SCAN DFPT Γ-point phonons, permittivity and Born charges with their ground state (10 atoms, 100 k-points, further k-points of its own for the field's response): 2.2 min on 16 vCPUs (AMD EPYC).", "pydefect, finite-size charge corrections, 18 runs: 1 to 3 s each on 4 vCPUs (AMD EPYC), summing to 35 s.", "Its runs, timed or not, include those on the perfect crystal, and any on an element, but not those behind its hull of competing phases."]}}